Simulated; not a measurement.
{"formula": "Ba2YTaO6", "space_group": "Fm-3m", "property": "band gap under pressure", "method": {"name": "r²SCAN, from cells of slightly less and more volume with the shape and atoms relaxed, at 0 K", "program": "dft", "known_error": "In our tests of r²SCAN on nine mostly stiff crystals without moments, the gap's dE/d ln V was on average 1.0 eV from the measured one and its dE/dP 7 meV per GPa, though a soft crystal's error per GPa can be many times that."}, "notes": ["The slopes leave out spin–orbit coupling, which can change them.", "The remaining notes are on the crystal's structure and ground state.", "In a wide-gap oxide of Ti, V, Nb, Ta, Mo or W, the gap in r²SCAN is typically 0 to 15% below the measured edge of absorption, by our tests."], "values": {"gap_slope_with_pressure_meV_per_GPa": 14.8, "gap_slope_with_log_volume_eV": -2.24, "least_direct_gap_slope_with_log_volume_eV": -2.24, "hydrostatic_bulk_modulus_GPa": 151}, "structure": {"cell": {"a": 8.458}, "sites": [["Ba", "8c", 0.25, 0.25, 0.25], ["Y", "4a", 0, 0, 0], ["Ta", "4b", 0.5, 0.5, 0.5], ["O", "24e", 0.2643, 0, 0]], "relaxed_in": "r²SCAN", "starting_structure": "a calculated one from the Materials Project"}, "measured": ["The measured bulk modulus is 157 ± 16 GPa, by high-pressure x-ray diffraction, on a powder (Lufaso et al., Chemical Communications, 2006).", "Crystals usually soften as they warm, so a modulus that is measured at room temperature tends to lie below the true one at 0 K."], "ground_state": {"method": "r²SCAN", "program": "dft", "energy_above_hull_meV_per_atom": 0, "band_gap_eV": 4.0, "band_gap_with_spin_orbit_eV": 3.93, "magnetic_order": "none"}, "notes_on_the_results": {"notes": ["With 2% less and more volume (steps of 0.02 in ln V), and the shape and atoms relaxed, the pressure changes by +3.15 and −2.88 GPa, which is a bulk modulus of 151 GPa.", "The r²SCAN gap changes by +44 meV when squeezed and by −45 meV when stretched, so dE/d ln V is −2.24 eV and dE/dP is 14.8 meV per GPa.", "The gap stays direct, so the least direct gap has nearly the same slope."]}, "run_times": {"this_property": ["r²SCAN relaxation in a fixed cell, 3 runs (10 atoms, 7×7×7 k-mesh): from 10 s (1 step) to 18 s (3 steps) on 4 vCPUs (AMD EPYC), summing to 46 s.", "r²SCAN single point with band energies, 3 runs (10 atoms, 4×4×4 k-mesh, bands at 22 k-points): 5 to 8 s each on 4 vCPUs (AMD EPYC), summing to 19 s.", "Together these used 4.3 vCPU-minutes."]}}